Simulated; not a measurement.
{"formula": "K3MgPu2O9", "space_group": "P-3m1", "property": "band gap", "method": {"name": "HSE06, without phonons or spin–orbit coupling", "program": "dft", "known_error": "We have no test on such magnets, and in our tests on four magnetic dioxides of actinides HSE06 missed the measured gap by 0.3 eV on average."}, "notes": ["The least direct gap is taken within one spin.", "Spin–orbit coupling, which is left out, splits a partly filled f shell, and may change this gap markedly.", "The remaining notes are on the crystal's structure and ground state.", "A partly filled 5f shell has several states in r²SCAN, and a calculation can end in one that is up to 0.1 eV per atom above the lowest, with another gap and another ranking of the magnetic orders.", "r²SCAN puts the filled 5f levels of plutonium too high and the empty ones too low, so the real gap may be much wider than r²SCAN's, as it was by 1.5 to 2 eV in our tests of three dioxides.", "r²SCAN can choose the wrong magnetic order, or give one to a crystal that really has none."], "caution": "The crystal's structure or ground state is in some doubt; see the notes after the results.", "values": {"band_gap_eV": 2.26, "gap_type": "indirect", "valence_top_at": "M", "conduction_bottom_at": "A", "least_direct_gap_eV": 2.42, "least_direct_gap_at": "M", "band_gap_with_spin_orbit_eV": null}, "structure": {"cell": {"a": 5.845, "c": 7.179}, "sites": [["K", "1a", 0, 0, 0], ["K", "2d", "1/3", "2/3", 0.3409], ["Mg", "1b", 0, 0, 0.5], ["Pu", "2d", "1/3", "2/3", 0.8235], ["O", "3e", 0.5, 0, 0], ["O", "6i", 0.1721, 0.8279, 0.6714]], "relaxed_in": "r²SCAN", "starting_structure": "a calculated one from the Alexandria database"}, "ground_state": {"method": "r²SCAN", "program": "dft", "energy_above_hull_meV_per_atom": 53, "band_gap_eV": 0.52, "band_gap_with_spin_orbit_eV": 0.41, "magnetic_order": "ferrimagnetic", "kind_of_order_is_decided_in_this_method": false}, "notes_on_the_results": {"notes": ["Both edges belong to the majority spin.", "HSE06 with spin–orbit coupling isn't set up here for magnets. The change that the coupling makes in r²SCAN would leave a gap of 2.14 eV, but what it does to this partly filled shell there needn't hold in HSE06.", "The remaining notes are on the crystal's structure and ground state.", "The ground state's moments on plutonium are the spins alone, without the orbital moments that spin–orbit coupling brings. The real moments on plutonium, and their order, may be quite different, or they may vanish.", "The magnetic order is undecided, since the lowest states are too close to rank with confidence.", "A distortion to a lower symmetry strains the crystal by up to 0.3% and shifts atoms by up to 0.06 Å, which is averaged out in the structure that is given."]}, "run_times": {"this_property": ["HSE06 single point with band energies (15 atoms, 36 k-points, bands at 5 k-points, spin-polarised): 2.9 min on 16 vCPUs (AMD EPYC).", "PBEsol+U single point, 2 runs (15 atoms, 18 k-points, spin-polarised): 22 to 25 s each on 4 vCPUs (Intel Xeon).", "PBEsol+U search for the lowest filling of the orbitals (15 atoms, 18 k-points, spin-polarised, light settings): 74 s on 4 vCPUs (Intel Xeon).", "HSE06 single point (15 atoms, 36 k-points, spin-polarised): 4.3 min on 16 vCPUs (Intel Xeon).", "Together these used 2.0 vCPU-hours."]}}